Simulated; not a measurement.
{"molecule": "Ir(Me-amd)(CO)2", "what": "The cross section and rate for the ionisation of dicarbonyl(N,N'-dimethylacetamidinato)iridium by electrons, with its polarisability, in the gas", "formula": "C6H9IrN2O2", "ligands": {"Me-amd": "N,N'-dimethylacetamidinato", "CO": "carbonyl"}, "about": "Each species is calculated as one molecule in vacuum, in its lowest form found. Molecules are chosen to fill series, and some have never been made.", "series": ["The ions of M(Me-amd)(CO)2, in the gas", "The ions of Ir(CO)2X, in the gas", "The ions of Ir(Me-amd)(CO)ₙ, in the gas"], "method": {"structure": "The lowest form found of the neutral, a singlet, from starts that the learned potential OrbMol-v2 proposed. It was relaxed in ωB97X-D3(BJ), in PySCF.", "cross_section": "The binary-encounter-Bethe (BEB) model of Kim and Rudd (Phys. Rev. A 50, 3954), a formula with no fitted constant, on the binding and kinetic energies of Hartree–Fock orbitals from PySCF 2.15.1. Those are in def2-TZVP. The level with the largest share (100%) of the orbital that ωB97X-D3(BJ)'s ion lacks is moved to ωB97M-V's vertical ionisation energy, as is any that lies above that, and the others keep Hartree–Fock's energies, which are often too deep. The rates depend strongly on those levels, so they're rougher than the peak. It's the total over all the ions that a collision gives, but leaves out excitation followed by autoionisation. Orbitals of like energies are listed together. Atoms beyond Ne have that basis uncontracted, and SBKJC core potentials, after Huo and Kim (Chem. Phys. Lett. 319, 576). Ionisation from those cores is left out.", "on_G₀W₀'s_levels": "The same sum, on ωB97X-D3(BJ)'s orbitals in that basis, with their binding energies from PySCF's G₀W₀ (density-fitted, by analytic continuation), and with no level moved. Each estimates a band of the photoelectron spectrum, without spin–orbit coupling, though beyond about 20 eV a real band often breaks up into satellites. Levels that DFT puts deeper than 40 eV only keep DFT's energies, and are marked so. A level's make-up is Löwdin's, in the free atoms' orbitals.", "dipole_and_polarisability": "ωB97M-V without its VV10 term, in PySCF, with all electrons in x2c-TZVPPall and diffuse functions. The polarisability is the electronic part alone, from the dipole in small static fields."}, "checks_against_measurements": ["On 1 measured peak cross section of a transition metal's compound, BEB on Hartree–Fock's levels is off by 0.30 Å² (2.0%), but that is too few to judge. BEB on G₀W₀'s levels is off by 9.7%.", "The rates, and the cross sections away from the peak, aren't checked.", "On 23 measured first photoelectron bands of transition metals' compounds (mostly closed shells), G₀W₀ is off by a mean of 0.25 eV (2.6%) and at most 0.7 eV, which passes the limit of 5% that was set beforehand. Their deeper levels aren't checked.", "On 16 measured polarisabilities (of hydrides, halides, three metallocenes and OsO4), ωB97M-V is off by a mean of 0.31 Å³ (3.6%), which passes the limit of 6% that was set beforehand, as do its trends. It had no case like this one, so this counts as unchecked."], "vertical_ionisation_energy_eV": {"ωB97M-V": 7.55, "PBE0-D3(BJ)": 7.46, "r²SCAN-D4": 7.38, "B2GP-PLYP-D3(BJ)": 7.75}, "Hartree–Fock_orbitals_[binding_eV,kinetic_eV,electrons]": [[8.6, 50.3, 2, "moved to the ionisation energy"], [9.2, 48.0, 2], [9.8, 54.1, 2], [10.9, 51.4, 2], [11.1, 55.0, 2], [12.1, 48.2, 2], [12.8, 44.0, 2], [13.3, 34.9, 2], [15.0, 38.2, 2], [15.4, 32.1, 2], [15.7, 28.6, 4], [16.1, 27.4, 2], [16.7, 53.7, 2], [17.2, 49.9, 6], [17.4, 30.3, 2], [17.9, 43.6, 4], [18.6, 41.7, 2], [18.8, 46.4, 2], [19.9, 46.1, 2], [21.6, 67.8, 2], [22.1, 59.5, 2], [24.2, 41.8, 2], [26.5, 37.7, 2], [27.7, 38.5, 2], [31.6, 50.4, 2], [34.9, 49.2, 2], [40.5, 77.1, 4], [66.2, 59.9, 6], [113.6, 45.7, 2], [307.7, 436.0, 12], [423.1, 601.8, 4], [561.5, 794.4, 4]], "BEB_cross_section_Å²": {"8 eV": 0.0827, "10 eV": 0.586, "12 eV": 1.54, "15 eV": 3.49, "20 eV": 7.87, "30 eV": 15.5, "50 eV": 22.4, "70 eV": 24.3, "100 eV": 24.2, "200 eV": 19.9, "500 eV": 12.0, "1000 eV": 7.39}, "its_peak": {"eV": 82, "Å²": 24.5}, "BEB_rate_coefficient_for_Maxwellian_electrons_m³_per_s": {"kT = 2 eV": {"value": 8.6e-16, "with_the_methods'_highest_and_lowest_ionisation_energies": [8e-16, 9.1e-16]}, "kT = 3 eV": {"value": 5.5e-15, "with_the_methods'_highest_and_lowest_ionisation_energies": [5.3e-15, 5.7e-15]}, "kT = 5 eV": {"value": 3.1e-14, "with_the_methods'_highest_and_lowest_ionisation_energies": [3.1e-14, 3.2e-14]}, "kT = 10 eV": {"value": 1.6e-13, "with_the_methods'_highest_and_lowest_ionisation_energies": [1.6e-13, 1.6e-13]}}, "on_G₀W₀'s_levels": {"G₀W₀_levels_[binding_eV,kinetic_eV,electrons,make-up]": [[7.7, 52.5, 2, "63% N 2p, 20% Ir 5d"], [7.8, 47.4, 2, "76% Ir 5d, 21% Ir 6s"], [8.6, 55.5, 2, "67% Ir 5d"], [9.5, 51.6, 2, "63% Ir 5d, 20% N 2p"], [9.8, 56.2, 2, "63% Ir 5d, 22% O 2p"], [10.8, 49.6, 2, "46% N 2p, 24% C 2p"], [11.5, 45.7, 2, "46% N 2p"], [12.3, 35.3, 2, "39% C 2p, 27% N 2p"], [13.9, 38.4, 2, "52% C 2p, 23% H 1s"], [14.4, 34.0, 2, "53% C 2p, 31% H 1s"], [14.7, 29.5, 4, "57% C 2p, 32% H 1s"], [15.0, 28.6, 2, "53% C 2p, 29% H 1s"], [15.2, 52.6, 6, "63% O 2p, 30% C 2p"], [15.7, 50.7, 4, "39% O 2p, 31% C 2p"], [15.8, 48.7, 2, "39% C 2p, 28% O 2p"], [15.9, 30.2, 2, "52% C 2p, 21% N 2p"], [16.8, 40.9, 4, "37% C 2p, 24% N 2p"], [17.7, 47.2, 2, "31% C 2p"], [18.5, 65.1, 2, "35% O 2p, 27% C 2s"], [19.0, 54.6, 2, "31% C 2s, 21% O 2p"], [21.5, 43.4, 2, "31% C 2s, 29% H 1s"], [23.4, 38.6, 2, "39% C 2s, 25% H 1s"], [24.2, 39.8, 2, "50% C 2s, 25% H 1s"], [26.8, 51.1, 2, "44% N 2s, 24% C 2p"], [29.5, 50.0, 2, "42% N 2s, 32% C 2s"], [34.1, 78.3, 4, "57% O 2s"], [59.1, 60.6, 4, "99% Ir 5p", "DFT's"], [59.9, 60.2, 2, "97% Ir 5p", "DFT's"], [102.5, 46.8, 2, "95% Ir 5s", "DFT's"], [281.5, 435.5, 12, "99% C 1s", "DFT's"], [392.2, 601.3, 4, "100% N 1s", "DFT's"], [524.7, 793.7, 4, "100% O 1s", "DFT's"]], "BEB_cross_section_Å²": {"8 eV": 0.0768, "10 eV": 1.06, "12 eV": 2.55, "15 eV": 5.11, "20 eV": 11.0, "30 eV": 19.7, "50 eV": 27.0, "70 eV": 28.8, "100 eV": 28.3, "200 eV": 22.9, "500 eV": 13.7, "1000 eV": 8.38}, "its_peak": {"eV": 78, "Å²": 28.9}, "BEB_rate_coefficient_for_Maxwellian_electrons_m³_per_s": {"kT = 2 eV": 1.4e-15, "kT = 3 eV": 8.2e-15, "kT = 5 eV": 4.4e-14, "kT = 10 eV": 2.1e-13}, "agreement": "Its first level, at 7.71 eV, is 2% above ωB97M-V's vertical ionisation energy without its spin–orbit shift. Its peak is 18% above that on Hartree–Fock's levels, and its rate at kT = 3 eV is 50% above theirs."}, "in_ωB97M-V": {"dipole_moment_D": 4.81, "mean_polarisability_Å³": 19.9}, "atoms_in_ωB97X-D3(BJ)_Å": "Ir 0.000 0.000 0.000; C 0.311 -2.235 -2.411; N -0.104 -1.761 -1.113; C -0.313 -2.514 -0.041; C -0.254 -4.012 0.019; N -0.559 -1.736 1.009; C -0.648 -2.210 2.368; H -0.251 -3.131 -2.723; H 0.117 -1.450 -3.155; H 1.390 -2.473 -2.448; H -1.152 -4.408 0.515; H -0.172 -4.457 -0.980; H 0.620 -4.322 0.614; H -1.308 -3.091 2.453; H -1.075 -1.417 2.999; H 0.339 -2.479 2.789; C 0.542 1.258 -1.251; O 0.888 2.002 -2.054; C -0.025 1.287 1.336; O -0.048 2.050 2.193", "run_times": ["ωB97X-D3(BJ) relaxations of a neutral species, with its vibrations, and its single points in four functionals and with spin–orbit coupling, and its ions at that structure, its Hartree–Fock orbitals and its dipole in small fields, in PySCF (20 atoms): 1,534 s on 16 vCPUs (AMD EPYC).", "ωB97X-D3(BJ) single points of a neutral and its cation, with the neutral's Hartree–Fock orbitals and G0W0 levels, in PySCF (20 atoms): 321 s on 16 vCPUs (AMD EPYC)."]}